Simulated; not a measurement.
{"material": "amorphous SiO₂/largely crystalline HfO₂ with an oxide layer of 75% Li and 25% Sr", "family": "dipole layers between amorphous silica and largely crystalline hafnia", "design": {"dopant": "Sr", "codopant": "Li", "share": 75}, "added_cations_1e14_per_cm2": {"Li": 5.44, "Sr": 1.81}, "method": "Learned potentials made this structure. NEP89 quenched the two films, and PET-MAD relaxed them, and then, with every mass set to 25 u, melted the middle of the stack at 5000 K, held it at 3200 K for 4.5 ps, cooled it to 1400 K in 9 ps and then to 100 K, and relaxed it. r²SCAN at 500 eV (PAW, Γ point, dipole correction) then relaxed it for up to 12 steps, towards 0.12 eV/Å. Atoms tagged 0 stayed where the potentials put them, and those tagged 2 moved as one body. The undoped stacks' and crystalline oxides' values were calculated beforehand in the DFT code, with the same PAW files. A threshold shift is the vacuum step of a blank, which is the same stack with a layer of HfO₂, less this stack's.", "check_against_measurements": "This method missed its check: for six elements, differences between mean shifts were 0.32 V off, where 0.25 was allowed and predicting no change gives 0.44. That supports a large change's direction, and not its size. The other quantities are unchecked. No measured shift was compared for Li. Measured with Sr alone, in other stacks: the most negative of five caps of unknown dose (Kirsch et al., Applied Physics Letters, 2008), whose shifts were 0.25 to 0.6 V in size (Sivasubramani et al., VLSI Symposium 2007).", "limits": "There is no silicon channel, gate metal or fixed charge, and the layer was put at the interface by hand. The potentials have no explicit long-range electrostatics. PET-MAD's energies favour large dipoles more than r²SCAN's do, so it probably exaggerates differences between layers. The slab's free faces can set its gap. The melt's height is fixed by an assumed volume for each oxide, which the added thickness mostly repeats.", "note": "This is one small glass. Its step scatters from glass to glass by 0.6 to 1.2 V, depending on the layer, so only the mean of many is a prediction. A state's shares are as the DFT code divides it among the atoms, and another division would give other shares.", "zero_of_the_shifts": "The blank only adds HfO₂ to HfO₂, which should shift nothing, yet its vacuum step lies 0.26 ± 0.05 V from that of the stack with no layer, for an unknown cause. So the zero of these shifts is unsure by about that much, and those from the blank were mostly more negative than the measured ones.", "threshold_shift_of_all_cells_V": {"mean": -1.035, "standard_error": 0.076, "cells": 128, "mean_from_the_stack_with_no_layer": -0.77}, "r2SCAN": {"vacuum_step_hafnia_less_silica_eV": -0.465, "slab_gap_eV": 4.331, "highest_filled_state_shares": {"O": 0.95, "Si": 0.0, "Hf": 0.04, "Li": 0.0, "Sr": 0.0}, "lowest_empty_state_shares": {"O": 0.39, "Si": 0.01, "Hf": 0.6, "Li": 0.0, "Sr": 0.0}, "threshold_shift_V": -1.153, "largest_force_left_eV_per_angstrom": 0.081, "dopants": {"Li": {"effective_coordination_number": 2.93, "oxygen_bond_angstrom": 1.93, "share_of_its_oxygens_on_Si": 0.76, "share_of_its_oxygens_on_Hf": 0.53}, "Sr": {"effective_coordination_number": 5.8, "oxygen_bond_angstrom": 2.558, "share_of_its_oxygens_on_Si": 0.4, "share_of_its_oxygens_on_Hf": 0.67}}, "Si_O_Si_bridges": 42, "oxygens_on_one_Si": 12, "O_O_bonds": 0}, "structure_from_the_learned_potentials": {"cell_angstrom": [10.5, 10.5, 28.0], "elements": "O O O O O O Si Si O Si Si O Si Si O O O Si O O O O O Si O Si O O O O O O Si O O Si Si Si O Si O O O O Si O O O Si O O Si Si Si O Si O O O Si O Si O O O Si O O O Si O O O Hf O Hf O O Hf O O O O O Hf Hf O O O O O O Hf O Hf O O O O Hf O O O O O O Hf Hf Hf Hf O O Hf O O O Hf Hf O O O Hf O O O Hf Hf Hf O Hf O O O Hf Hf O O Hf O O O O O Hf O O Li Sr Li O O Li Li O Sr Li Li", "tags": "0100101101011100000011111000011001011101100101010000111000100011111111112112211222121222121121121111222111121211222221222121222221211211121121111111111111111", "positions_angstrom": [[6.141, 8.973, 7.438], [0.068, 3.368, 11.592], [9.391, 1.949, 9.198], [10.166, 5.298, 6.392], [1.154, 7.818, 10.005], [6.963, 2.756, 8.551], [8.344, 3.185, 9.289], [1.262, 7.353, 14.058], [1.742, 6.793, 5.62], [4.457, 10.273, 10.576], [8.683, 5.002, 6.998], [8.903, 0.368, 11.289], [9.082, 3.453, 12.154], [3.958, 6.093, 15.246], [5.403, 3.307, 6.593], [3.148, 7.397, 7.797], [1.824, 9.548, 8.121], [3.17, 6.574, 6.392], [3.683, 3.306, 8.571], [4.172, 9.455, 9.188], [7.218, 4.02, 15.366], [8.814, 2.158, 13.084], [8.004, 7.995, 11.805], [4.001, 2.902, 10.121], [3.565, 6.563, 10.458], [0.199, 6.823, 6.143], [8.494, 9.266, 6.714], [4.538, 7.1, 5.664], [6.724, 8.22, 5.143], [4.698, 1.449, 10.285], [2.044, 4.092, 13.197], [7.877, 6.436, 6.777], [0.592, 8.653, 8.708], [2.558, 2.924, 10.914], [10.077, 9.801, 9.192], [9.029, 0.399, 9.696], [2.047, 6.881, 10.979], [6.116, 7.936, 14.387], [7.638, 0.006, 8.952], [6.443, 8.091, 11.52], [4.382, 4.886, 14.188], [3.407, 5.007, 6.644], [8.854, 4.558, 8.572], [1.367, 5.412, 11.003], [5.357, 8.448, 6.081], [8.562, 4.769, 12.916], [4.016, 9.436, 6.423], [2.751, 3.37, 15.546], [8.147, 7.855, 5.932], [7.968, 3.675, 6.313], [6.979, 1.038, 6.605], [7.304, 10.127, 7.426], [3.348, 3.557, 14.077], [4.95, 5.762, 10.046], [6.367, 9.448, 14.854], [4.506, 4.257, 7.56], [0.11, 7.644, 7.544], [5.345, 5.358, 8.473], [5.861, 9.529, 11.007], [3.329, 9.028, 7.872], [9.567, 7.525, 5.164], [6.842, 2.643, 6.941], [8.044, 3.458, 10.868], [1.184, 8.775, 14.821], [3.271, 10.206, 11.613], [9.591, 0.677, 12.758], [4.857, 4.221, 10.747], [2.403, 6.415, 14.824], [6.136, 6.723, 10.561], [1.551, 3.958, 11.658], [1.853, 7.552, 12.485], [4.093, 2.364, 13.376], [10.335, 3.569, 22.855], [5.294, 1.555, 18.583], [8.575, 5.4, 17.058], [10.333, 10.259, 21.33], [5.083, 9.141, 21.042], [6.704, 5.095, 19.007], [4.933, 9.147, 18.655], [5.082, 6.419, 20.843], [5.084, 3.889, 21.033], [6.831, 3.57, 22.853], [7.436, 7.01, 14.57], [8.583, 9.144, 21.037], [7.936, 10.375, 15.69], [6.833, 5.008, 21.323], [10.336, 6.375, 22.795], [10.331, 1.126, 22.807], [1.655, 5.346, 17.197], [1.582, 9.139, 21.038], [6.939, 2.456, 19.167], [3.293, 5.067, 19.199], [1.582, 7.667, 22.427], [5.161, 3.253, 17.391], [8.658, 5.399, 14.976], [8.584, 3.894, 21.041], [0.669, 0.659, 12.68], [3.337, 10.288, 19.324], [8.758, 8.752, 16.452], [0.268, 9.398, 16.554], [5.091, 1.168, 20.846], [8.583, 6.422, 20.84], [3.33, 8.815, 22.857], [1.233, 2.811, 17.87], [8.957, 10.237, 13.93], [6.142, 7.656, 18.141], [3.094, 3.767, 17.515], [1.583, 2.42, 22.432], [1.682, 6.63, 18.748], [5.082, 7.668, 22.43], [3.529, 7.63, 18.654], [6.707, 10.297, 19.199], [10.335, 5.006, 21.324], [3.334, 6.372, 22.799], [1.588, 6.416, 20.841], [10.331, 8.816, 22.854], [3.333, 10.253, 21.329], [1.719, 1.018, 18.706], [6.832, 6.376, 22.798], [6.833, 8.817, 22.856], [8.584, 1.174, 20.846], [7.199, 3.728, 17.442], [1.585, 3.887, 21.037], [10.332, 0.192, 19.208], [3.334, 3.567, 22.854], [3.334, 5.005, 21.324], [8.582, 7.672, 22.425], [5.085, 2.422, 22.428], [3.336, 1.125, 22.798], [8.511, 1.13, 18.602], [1.579, 1.167, 20.849], [7.177, 1.355, 16.926], [1.877, 10.5, 17.014], [6.833, 10.259, 21.331], [10.383, 4.291, 17.448], [9.039, 2.972, 18.083], [3.407, 2.256, 18.838], [8.584, 2.421, 22.432], [4.86, 10.487, 17.26], [10.209, 4.219, 15.458], [6.838, 1.127, 22.806], [0.513, 8.015, 17.973], [4.812, 7.435, 15.228], [5.029, 6.095, 18.613], [5.58, 7.77, 12.866], [9.608, 0.579, 16.766], [8.804, 8.214, 13.52], [6.262, 3.398, 13.228], [8.523, 6.277, 11.644], [4.222, 5.547, 16.753], [10.48, 5.436, 19.181], [1.689, 9.617, 12.271], [3.475, 10.328, 16.049], [10.304, 6.675, 14.075], [8.547, 7.303, 18.544], [1.333, 4.752, 14.995], [2.61, 1.277, 12.372]]}, "structure_after_r2SCAN": {"cell_angstrom": [10.5, 10.5, 28.0], "elements": "O O O O O O Si Si O Si Si O Si Si O O O Si O O O O O Si O Si O O O O O O Si O O Si Si Si O Si O O O O Si O O O Si O O Si Si Si O Si O O O Si O Si O O O Si O O O Si O O O Hf O Hf O O Hf O O O O O Hf Hf O O O O O O Hf O Hf O O O O Hf O O O O O O Hf Hf Hf Hf O O Hf O O O Hf Hf O O O Hf O O O Hf Hf Hf O Hf O O O Hf Hf O O Hf O O O O O Hf O O Li Sr Li O O Li Li O Sr Li Li", "tags": "0100101101011100000011111000011001011101100101010000111000100011111111112112211222121222121121121111222111121211222221222121222221211211121121111111111111111", "positions_angstrom": [[6.141, 8.973, 7.438], [0.01, 3.372, 11.487], [9.391, 1.949, 9.198], [10.166, 5.298, 6.392], [1.156, 7.798, 9.977], [6.963, 2.756, 8.551], [8.34, 3.18, 9.287], [1.216, 7.259, 13.993], [1.742, 6.793, 5.62], [4.447, 10.266, 10.581], [8.683, 5.002, 6.998], [8.892, 0.351, 11.279], [9.051, 3.432, 12.123], [3.901, 5.996, 15.159], [5.403, 3.307, 6.593], [3.148, 7.397, 7.797], [1.824, 9.548, 8.121], [3.17, 6.574, 6.392], [3.683, 3.306, 8.571], [4.172, 9.455, 9.188], [7.164, 3.916, 15.294], [8.837, 2.137, 13.062], [7.975, 8.0, 11.78], [3.985, 2.885, 10.116], [3.577, 6.568, 10.437], [0.199, 6.823, 6.143], [8.494, 9.266, 6.714], [4.538, 7.1, 5.664], [6.724, 8.22, 5.143], [4.688, 1.436, 10.28], [1.99, 4.029, 13.105], [7.877, 6.436, 6.777], [0.592, 8.653, 8.708], [2.51, 2.868, 10.836], [10.077, 9.801, 9.192], [9.029, 0.4, 9.694], [2.045, 6.84, 10.932], [6.038, 7.853, 14.296], [7.638, 0.006, 8.952], [6.42, 8.086, 11.477], [4.331, 4.806, 14.083], [3.407, 5.007, 6.644], [8.854, 4.558, 8.572], [1.392, 5.363, 10.882], [5.357, 8.448, 6.081], [8.495, 4.731, 12.872], [4.016, 9.436, 6.423], [2.703, 3.262, 15.435], [8.147, 7.855, 5.932], [7.968, 3.675, 6.313], [6.979, 1.038, 6.605], [7.304, 10.127, 7.426], [3.297, 3.483, 13.973], [4.948, 5.748, 10.045], [6.328, 9.367, 14.73], [4.506, 4.257, 7.56], [0.11, 7.644, 7.544], [5.345, 5.358, 8.473], [5.864, 9.543, 10.99], [3.329, 9.028, 7.872], [9.567, 7.525, 5.164], [6.842, 2.643, 6.941], [7.992, 3.411, 10.853], [1.15, 8.692, 14.728], [3.257, 10.166, 11.606], [9.593, 0.654, 12.741], [4.827, 4.206, 10.74], [2.341, 6.31, 14.754], [6.147, 6.708, 10.52], [1.51, 3.917, 11.565], [1.824, 7.473, 12.437], [4.032, 2.292, 13.256], [10.286, 3.419, 22.752], [5.236, 1.421, 18.478], [8.524, 5.29, 16.987], [10.284, 10.11, 21.226], [5.035, 8.991, 20.939], [6.652, 4.97, 18.913], [4.883, 9.01, 18.542], [5.034, 6.269, 20.74], [5.035, 3.74, 20.93], [6.782, 3.42, 22.749], [7.336, 6.901, 14.469], [8.534, 8.995, 20.934], [7.876, 10.274, 15.62], [6.784, 4.858, 21.22], [10.287, 6.226, 22.692], [10.282, 0.976, 22.703], [1.602, 5.214, 17.092], [1.533, 8.99, 20.935], [6.878, 2.319, 19.086], [3.239, 4.924, 19.091], [1.534, 7.517, 22.323], [5.107, 3.128, 17.31], [8.588, 5.322, 14.937], [8.535, 3.745, 20.937], [0.67, 0.624, 12.653], [3.29, 10.156, 19.213], [8.706, 8.62, 16.32], [0.212, 9.278, 16.467], [5.042, 1.019, 20.742], [8.534, 6.272, 20.737], [3.281, 8.666, 22.754], [1.182, 2.675, 17.755], [8.935, 10.2, 13.883], [6.073, 7.512, 18.008], [3.043, 3.633, 17.414], [1.534, 2.271, 22.328], [1.632, 6.487, 18.647], [5.034, 7.519, 22.326], [3.478, 7.485, 18.577], [6.669, 10.144, 19.087], [10.286, 4.856, 21.22], [3.285, 6.223, 22.695], [1.539, 6.267, 20.737], [10.283, 8.667, 22.75], [3.284, 10.104, 21.225], [1.664, 0.891, 18.612], [6.784, 6.226, 22.694], [6.785, 8.668, 22.752], [8.535, 1.024, 20.742], [7.148, 3.6, 17.374], [1.536, 3.738, 20.933], [10.286, 0.042, 19.107], [3.286, 3.417, 22.75], [3.285, 4.856, 21.22], [8.534, 7.522, 22.322], [5.036, 2.272, 22.324], [3.287, 0.975, 22.695], [8.452, 0.992, 18.525], [1.53, 1.017, 20.745], [7.096, 1.239, 16.849], [1.807, 10.396, 16.905], [6.785, 10.11, 21.227], [10.329, 4.153, 17.358], [8.981, 2.829, 17.978], [3.344, 2.118, 18.728], [8.535, 2.272, 22.329], [4.797, 10.34, 17.143], [10.144, 4.128, 15.364], [6.789, 0.977, 22.702], [0.472, 7.866, 17.842], [4.726, 7.359, 15.127], [4.972, 5.962, 18.52], [5.5, 7.727, 12.772], [9.527, 0.44, 16.706], [8.77, 8.159, 13.502], [6.241, 3.208, 13.203], [8.375, 6.24, 11.642], [4.175, 5.426, 16.651], [10.427, 5.299, 19.078], [1.695, 9.553, 12.319], [3.396, 10.243, 15.944], [10.25, 6.604, 14.001], [8.486, 7.196, 18.459], [1.27, 4.648, 14.925], [2.55, 1.225, 12.329]]}, "run_times": ["melt and quench of 2 cells with the learned potential PET-MAD, 64 runs (157 atoms): 3,216 to 5,076 s each on 4 vCPUs (AMD EPYC).", "r²SCAN relaxation, 128 runs (157 atoms): 80 to 782 s each on 16 vCPUs (AMD EPYC, Intel Xeon).", "HSE06 single point, 4 runs (157 atoms): 375 to 654 s each on 16 vCPUs (AMD EPYC)."]}